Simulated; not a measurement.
{"formula": "LaScSn", "space_group": "P4/nmm", "property": "relaxed structure and formation energy", "method": {"name": "r²SCAN", "program": "dft", "known_error": "On alloys and other crystals with few anions or none in our tests, it missed measured formation enthalpies by 0.05 eV per atom and volumes by 1.5% on average. Its competing phases and elements may have used any of our builds. Put on one zero, their energies agreed within 0.13 meV per atom in nine of ten, but about one magnetic run in fifty ended in another state."}, "notes": ["A learned potential took the relaxation's first steps, and DFT finished it. No distortion of lower symmetry was looked for, except any that an order of spins or orbitals brings, so the crystal may be unstable against one.", "The values with spin–orbit coupling rest on a further run, with no atom moved and the spins started along c. All the others leave it out.", "The hull is built from a list of measured and predicted phases of these elements, in the same method. Most of those were relaxed by a learned potential and then loosely by DFT, which in a few left the potential's cell as it was.", "In our tests the cohesive energies of 22 transition metals missed by 0.4 eV per atom on average, and a compound carries its elements' errors in proportion.", "The states at the Fermi level are averaged over about 0.1 eV.", "The formation energy is relative to double hcp La, hcp Sc (ferromagnetic in r²SCAN, unlike the real metal; the moments lower that metal by about 40 meV per Sc atom) and grey Sn.", "r²SCAN puts grey tin, the reference for Sn, about 0.1 eV per atom too far below white tin, the metal (against the real difference in Mehl et al., arXiv:2010.07168). So a metal's formation energy can be about 0.1 eV too high for each Sn atom, as our fit to measured intermetallics also finds, with a wide scatter. That changes its energy above the hull only where elemental Sn is a competing phase.", "r²SCAN can give a metal moments that are too large, or that the real one lacks, and can choose the wrong order."], "values": {"formation_energy_eV_per_atom": -0.776, "energy_above_hull_meV_per_atom": 0, "cohesive_energy_eV_per_atom": 4.52, "band_gap_eV": 0.0, "states_at_fermi_level_per_eV_per_atom": 0.61, "unenhanced_sommerfeld_coefficient_mJ_per_K2_per_mol_of_atoms": 1.43, "density_g_per_cm3": 5.64, "volume_Å3_per_atom": 29.67, "magnetic_order": "ferromagnetic", "kind_of_order_is_decided_in_this_method": true, "net_moment_μB_per_formula_unit": 1.88, "formation_energy_with_spin_orbit_eV_per_atom": -0.779, "band_gap_with_spin_orbit_eV": 0.0, "states_at_fermi_level_with_spin_orbit_per_eV_per_atom": 0.61, "dimensions_of_bonding": 3, "is_polar": false, "nearest_neighbours_Å": {"Sc–Sn": 3.05, "La–Sn": 3.39}, "neighbours": {"La": "5 Sn (4 at 3.39 and 1 at 3.43 Å), 4 Sc at 3.75 Å and 4 La at 4.09 Å", "Sc": "4 Sn at 3.05 Å, 4 Sc at 3.25 Å and 4 La at 3.75 Å", "Sn": "4 Sc at 3.05 Å and 5 La (4 at 3.39 and 1 at 3.43 Å)"}, "lowest_mixture_of_other_formulas": [{"formula": "Sc3Sn", "space_group": "P6_3/mmc", "share_of_atoms": 0.444, "formation_energy_eV_per_atom": -0.509, "structure_is_from": "the Materials Project"}, {"formula": "La5Sn3", "space_group": "P6_3/mcm", "share_of_atoms": 0.296, "formation_energy_eV_per_atom": -0.832, "structure_is_from": "the Materials Project"}, {"formula": "La4Sn3", "space_group": "I-43d", "share_of_atoms": 0.259, "formation_energy_eV_per_atom": -0.931, "structure_is_by_analogy": true}], "energy_above_that_mixture_meV_per_atom": -62}, "structure": {"origin_choice": 2, "cell": {"a": 4.603, "c": 8.402}, "sites": [["La", "2c", 0.25, 0.25, 0.3529], ["Sc", "2a", 0.75, 0.25, 0], ["Sn", "2c", 0.25, 0.25, 0.7612]], "relaxed_in": "r²SCAN", "before_relaxation": {"source": "a calculated one from the Open Quantum Materials Database", "space_group": "P4/nmm", "origin_choice": 2, "cell": {"a": 4.579, "c": 8.404}, "sites": [["La", "2c", 0.25, 0.25, 0.3512], ["Sc", "2a", 0.75, 0.25, 0], ["Sn", "2c", 0.25, 0.25, 0.7605]]}}, "notes_on_the_results": {"notes": ["Another structure of this formula, one built by analogy with a form of LaScGe, in space group I4/mmm, lies 2 meV per atom below the crystal, which counts as a tie, and has nearly the same volume."]}, "run_times": {"relaxation_and_ground_state": ["The learned potential PET-MAD, first guess at the structure, which DFT may not use (6 atoms): 11 s on 4 vCPUs (AMD EPYC).", "r²SCAN single point, 11 runs: from 7 s (6 atoms, 192 k-points, light settings) to 38 s (6 atoms, 512 k-points, spin-polarised) on 4 vCPUs (AMD EPYC), summing to 3.6 min.", "r²SCAN single point, 7 runs (12 atoms, spin-polarised): from 11 s (96 k-points, light settings) to 26 s (128 k-points, light settings) on 16 vCPUs (AMD EPYC), summing to 2.0 min.", "r²SCAN relaxation, 3 runs (spin-polarised): from 9 s (6 atoms, 192 k-points, 5 steps) to 20 s (12 atoms, 128 k-points, 4 steps) on 16 vCPUs (AMD EPYC), summing to 47 s.", "r²SCAN single point (6 atoms, 192 k-points, spin-polarised, light settings): 4.4 min on 4 vCPUs (AMD EPYC).", "r²SCAN single point with band energies (6 atoms, 512 k-points, bands at 126 k-points, spin-polarised): 21 s on 16 vCPUs (AMD EPYC).", "r²SCAN single point with density of states (6 atoms, 128 k-points, 1,024-point k-mesh for the density of states, spin-polarised): 26 s on 4 vCPUs (AMD EPYC).", "r²SCAN+SOC single point with density of states (6 atoms, 128 k-points, 1,024-point k-mesh for the density of states): 25 s on 16 vCPUs (AMD EPYC).", "Together these used 92 vCPU-minutes."]}}